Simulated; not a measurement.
{"formula": "Hf2Rh2BiAs", "space_group": "Pm", "property": "orbital make-up of the electronic states", "method": {"name": "r²SCAN, with Löwdin's projections of the states", "program": "our DFT code", "known_error": "In our tests on 61 crystals, our DFT code and VASP agreed within 0.05 eV on a centre and 1 point on a share nine times in ten, but another choice of orbitals often changes a share by 10 to 60% of itself, and typically moves a centre by 0.1 eV, or by 0.3 for an early metal's d and 0.7 for a metal's p."}, "notes": ["Our DFT code projects the states on free atoms' orbitals, made orthogonal by Löwdin's method, and our own script averages over energy, so counts and shares are approximate.", "A shell's centre is the mean energy of the middle 80% of its filled states, over all its element's atoms, and its marks are the means around their 10% and 90% points. Its count includes its share of the bonds, so a formally empty shell has one too.", "Energies are from the valence-band top, and states are counted down to −12 eV, or −17 for Hf 5d, Bi 6s, Bi 6p, As 4s and As 4p. A shell may have gaps between its marks, so its centre is a mean and needn't be a level. Weight in a distant band can pull a mark far out, and the centre too.", "The shares of the highest filled and the lowest empty state are means over any states that are degenerate with them. Those within 0.3 eV can differ, since a flatter band nearby can outweigh that state.", "These states are calculated without spin–orbit coupling, which would split Bi 6p and Hf 5d.", "The remaining notes are on the crystal's structure and ground state.", "Without spin–orbit coupling, the gap in r²SCAN of a compound of Pb, Bi or Po can be far wider than the real one, as it is in PbTe and Bi₂Te₃."], "caution": "Some of these results are doubtful; see the notes after them.", "values": {"filled_shells": {"Hf 5d": {"electrons_per_atom": 2.9, "centre_eV": -2.58, "lower_mark_eV": -6.7, "upper_mark_eV": -0.7}, "Rh 4d": {"electrons_per_atom": 8.4, "centre_eV": -3.02, "lower_mark_eV": -4.7, "upper_mark_eV": -1.5}, "Bi 6s": {"electrons_per_atom": 1.6, "centre_eV": -11.82, "lower_mark_eV": -12.4, "upper_mark_eV": -8.2}, "Bi 6p": {"electrons_per_atom": 3.5, "centre_eV": -3.58, "lower_mark_eV": -5.6, "upper_mark_eV": -0.9}, "As 4s": {"electrons_per_atom": 1.6, "centre_eV": -11.65, "lower_mark_eV": -12.1, "upper_mark_eV": -8.2}, "As 4p": {"electrons_per_atom": 3.7, "centre_eV": -3.82, "lower_mark_eV": -5.7, "upper_mark_eV": -1.1}}, "shares_within_0.3_eV_of_the_valence_band_top_percent": {"Hf 5d": 73, "Bi 6p": 11, "Rh 4d": 6, "As 4p": 5, "the rest": 5}, "shares_within_0.3_eV_of_the_conduction_band_bottom_percent": {"As 4s": 22, "Hf 5d": 18, "Bi 6s": 13, "Rh 4d": 6, "the rest": 41}, "shares_of_the_highest_filled_state_percent": {"Hf 5d": 83, "Bi 6p": 8, "As 4p": 2, "Rh 4d": 1, "the rest": 5}, "shares_of_the_lowest_empty_state_percent": {"As 4s": 28, "Bi 6s": 18, "Hf 5d": 2, "Rh 4d": 1, "the rest": 50}}, "structure": {"cell": {"a": 10.767, "b": 4.39, "c": 10.796, "beta": 109.54}, "sites": [["Hf", "1a", 0, 0, 0], ["Hf", "1a", 0.2404, 0, 0.754], ["Hf", "1a", 0.4913, 0, 0.5082], ["Hf", "1a", 0.7489, 0, 0.271], ["Hf", "1b", 0.1207, 0.5, 0.394], ["Hf", "1b", 0.3736, 0.5, 0.1343], ["Hf", "1b", 0.6125, 0.5, 0.8761], ["Hf", "1b", 0.874, 0.5, 0.6321], ["Rh", "1a", 0.0004, 0, 0.7545], ["Rh", "1a", 0.2418, 0, 0.5146], ["Rh", "1a", 0.5043, 0, 0.268], ["Rh", "1a", 0.7442, 0, 0.0067], ["Rh", "1b", 0.1229, 0.5, 0.1221], ["Rh", "1b", 0.3608, 0.5, 0.8743], ["Rh", "1b", 0.6099, 0.5, 0.6242], ["Rh", "1b", 0.8735, 0.5, 0.3946], ["Bi", "1a", 0.2444, 0, 0.2596], ["Bi", "1a", 0.494, 0, 0.0091], ["Bi", "1a", 0.7444, 0, 0.7549], ["Bi", "1b", 0.8723, 0.5, 0.1355], ["As", "1a", 0.9959, 0, 0.5109], ["As", "1b", 0.1206, 0.5, 0.8794], ["As", "1b", 0.3672, 0.5, 0.6327], ["As", "1b", 0.6214, 0.5, 0.3865]], "relaxed_in": "r²SCAN", "starting_structure": "a calculated one from the Open Quantum Materials Database"}, "ground_state": {"method": "r²SCAN", "program": "our DFT code", "energy_above_hull_meV_per_atom": 32, "magnetic_order": "none"}, "notes_on_the_results": {"notes": ["The rest of the states lies in shells that aren't named, such as most elements' outer s, or in no orbital, as between the atoms. At the conduction-band bottom it is so large that the named shells are a poor description. Most metals' empty p shells aren't projected on, so their neighbours' counts and shares take in part of that weight.", "The remaining notes are on the crystal's structure and ground state.", "The ground state's band edges weren't searched for again with spin–orbit coupling, so its gap with that may be too wide."]}, "run_times": {"this_property": ["Our DFT code, r²SCAN single point with density of states (24 atoms, 63 k-points, 468-point k-mesh for the density of states): 4.7 min on 16 vCPUs (AMD EPYC)."]}}